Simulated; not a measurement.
{"formula": "Cu2MgV2O8", "space_group": "C2/m", "property": "Bader charges", "method": {"name": "r²SCAN+U (U = 3 eV on Cu and 1 eV on V), with Bader's analysis of the density", "program": "our DFT code", "known_error": "In our tests on over 100 crystals, our DFT code's and VASP's mean charges of an element differed by 0.01 e in the median, and by about 0.3 e at most, in perchlorates, where our DFT code's match a calculation with all the electrons."}, "notes": ["Sites are numbered by element in the order of the structure's list, and are given only where an element's atoms differ by 0.05 e or more.", "A Bader charge is not an oxidation state: in a salt it's usually smaller, and in an alloy it also counts how the atoms share the space.", "Our own script averages the atoms' charges, and gives any maximum of the density on a bond between two like atoms of a non-metal or metalloid to those atoms.", "The remaining notes are on the crystal's structure and ground state.", "In our tests on ten oxides and oxychlorides of divalent Cu, the gap in r²SCAN with a U missed measured ones by 0.4 eV on average, and was from 1.0 too narrow to 0.4 too wide.", "r²SCAN+U can choose the wrong magnetic order, or give one to a crystal that really has none."], "caution": "The crystal's structure or ground state is in some doubt; see the notes after the results.", "values": {"mean_charges_e": {"Cu": 1.28, "Mg": 1.77, "V": 2.27, "O": -1.11}, "charges_of_unlike_sites_e": {"O1": -1.23, "O2": -1.08, "O3": -1.06}, "mean_basin_volumes_Å3": {"Cu": 9.5, "Mg": 4.7, "V": 7.4, "O": 13.4}}, "structure": {"cell": {"a": 10.237, "b": 5.817, "c": 5.589, "beta": 119.05}, "sites": [["Cu", "4e", 0.25, 0.25, 0], ["Mg", "2c", 0, 0, 0.5], ["V", "4i", 0.3654, 0, 0.6122], ["O", "4i", 0.2352, 0, 0.7535], ["O", "4i", 0.2675, 0, 0.2544], ["O", "8j", 0.0274, 0.2672, 0.2822]], "relaxed_in": "r²SCAN+U (U = 3 eV on Cu and 1 eV on V)", "starting_structure": "a calculated one from the Materials Project"}, "ground_state": {"method": "r²SCAN+U", "program": "our DFT code", "energy_above_hull_meV_per_atom": 21, "magnetic_order": "antiferromagnetic"}, "notes_on_the_results": {"notes": ["The remaining notes are on the crystal's structure and ground state.", "The crystal's relaxation moved far from the starting structure.", "The crystal lies 21 meV per atom above another structure of this formula, a measured one (COD 2002785) in space group P2_1/c."]}, "run_times": {"this_property": ["Our DFT code, r²SCAN+U single point with Bader charges (26 atoms, 168 k-points, spin-polarised): 3.1 min on 16 vCPUs (Intel Xeon)."]}}